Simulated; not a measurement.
{"fragment": "CH3N(CH3)CCH", "formula": "C4H7N", "face": "NiAl(110)", "about": "Part of a network of reactions for the thermal atomic layer deposition of NiAl on itself. The slab was cut from the crystal at rev-vdW-DF2's lattice (a = 2.881 Å), and is 6.2 Å thick, with its lowest 50% of atoms held and Al and Ni outermost. In rev-vdW-DF2 it had the lowest surface energy of 8 endings of 5 low-index faces that aren't polar, each in its smallest cell, at chemical potentials midway between those of the film's equilibria with its two neighbouring solids. In rev-vdW-DF2's tests of this slab with Cl, CO and an adatom, a finer k-mesh than the energies' moved an energy of adsorption by up to 0.02 eV (1.2%), a wider cell (where the site was the same) by 0.01 eV (1.1%), and more held layers by 0.04 eV (2.9%), where the percentages are of those energies' mean size.", "method": "Plane-wave PAW DFT. rev-vdW-DF2 made the structures and vibrations, from starts that learned potentials proposed, and r²SCAN+rVV10, optB88-vdW and RPBE are single points on those structures. optB88-vdW is close kin to rev-vdW-DF2, so their agreement shows little, and RPBE has no dispersion, so it binds large fragments too weakly. A star marks what is adsorbed. Each fragment is alone in its cell on a clean face, where a film that grows is crowded and rough. Energies are electronic, with no zero-point energy unless they say so. The slab is Al32Ni32, with its lowest 32 atoms held, in a cell of 0.94 nm² by 25 Å, with a dipole correction. Its k-mesh is 2×2 shifted for structures and 3×3 for energies, which are extrapolated from a Gaussian smearing of 0.2 eV. Each energy had a search for lower electronic states. rev-vdW-DF2's also tested for a magnet, and the other methods have spin only where it found one. Free molecules and solids were relaxed in rev-vdW-DF2 too, in cells and meshes of their own, and each method has one cutoff for them and the slab. Atoms count as bonded within 1.22 times the sum of their covalent radii plus 0.1 Å, and hollows of different stacking aren't told apart. Wavenumbers are with the slab held still, so by the reduced mass the stretch of a bond to one of its atoms is too low, by up to about half where that atom is much the lighter.", "search": "The learned potential PET-MAD relaxed 112 starts, which were made by docking it at random sites. It then tried 96 changes to the lowest. Another learned potential relaxed 144 more starts. DFT relaxed 5 of the proposed structures.", "known_errors": ["Against 9 binding energies of H, O and small molecules on Ru, Rh and Ir, derived from measurements, the mean absolute error was 0.33 eV (29% of the mean size) in rev-vdW-DF2, 0.49 (43%) in r²SCAN+rVV10, 0.33 (29%) in optB88-vdW and 0.29 (25%) in RPBE. In rev-vdW-DF2, all of them were too strong. RPBE's error is mostly that of NH₃ and two alkanes, which it binds too weakly or not at all. In rev-vdW-DF2, 7 differences between them of over 0.2 eV (0.61 on average) were 25% off, and 100% had the right sign. So rev-vdW-DF2 missed our pass mark (0.2 eV and 25%, with differences under 50% off and 85% right in sign). Trends between faces are barely tested. No measured case had a halogen, a precursor or a large ligand, or was on Mo or a compound.", "A random 75 early fragments were searched again, about three times as hard and from another seed. In rev-vdW-DF2 that found a state over 0.1 eV lower (3% of a mean formation energy) in 6 of them, by at most 0.8 eV. The larger ones among them had had about 50 to 65 starts on PET-MAD, where later ones have 112."], "adsorption_energy_eV": {"reaction": "CH3N(CH3)CCH(g) → CH3N(CH3)CCH*", "rev-vdW-DF2": -2.44, "r²SCAN+rVV10": -2.74, "optB88-vdW": -2.41, "RPBE": -1.36, "range": "1.38 eV, 62% of their mean size (0.33 eV without RPBE)", "signs": "agree"}, "formation_energy_eV": {"reaction": "4 CH4(g) + NH3(g) → CH3N(CH3)CCH* + 6 H2(g)", "rev-vdW-DF2": 4.32, "r²SCAN+rVV10": 4.74, "optB88-vdW": 4.27, "RPBE": 5.92, "range": "1.65 eV, 34% of their mean size (0.47 eV without RPBE)", "signs": "agree"}, "desorption": {"about": "Whole, by detailed balance with an ideal gas, assuming that every collision sticks with no barrier, on 15 sites a nm². It may react sooner. The adsorbate's atoms vibrate harmonically on a rigid slab, with imaginary modes and those under 50 cm⁻¹ raised to that, which understates the entropy of what is loosely bound.", "°C": [200, 300, 400], "rev-vdW-DF2_zero_point_change_on_adsorbing_eV": 0.05, "free_energy_of_adsorption_at_10_Pa_eV": {"rev-vdW-DF2": [-1.05, -0.77, -0.49], "r²SCAN+rVV10": [-1.34, -1.06, -0.78], "optB88-vdW": [-1.02, -0.73, -0.45], "RPBE": [0.03, 0.31, 0.59]}, "log10_rate_constant_per_s": {"rev-vdW-DF2": [-7.2, -2.8, 0.3], "r²SCAN+rVV10": [-10.3, -5.4, -1.9], "optB88-vdW": [-6.8, -2.5, 0.5], "RPBE": [4.3, 6.7, 8.3], "range": [14.6, 12.1, 10.2], "range_without_RPBE": [3.5, 2.9, 2.4]}}, "in_rev-vdW-DF2": {"bonded": "C to 1 Al and 2 Ni; C to 1 Al and 1 Ni", "bonds_to_the_slab_Å": {"C1–Al(s)": [2.05], "C1–Ni(s)": [2.06, 2.11], "C3–Al(s)": [2.02], "C3–Ni(s)": [2.28]}, "own_bonds_Å": {"C1–C3": 1.43, "C3–N4": 1.36, "N4–C5": 1.45, "N4–C9": 1.46}, "bader_charge_e": -1.25, "bader_charges_e": {"C1": -0.81, "C3": -0.15, "N4": -1.09, "C5": 0.34, "C9": 0.34}, "work_function_eV": {"clean": 4.89, "with_it": 3.81}, "d_band_centre_of_the_bonded_atoms_when_clean_eV": -1.53, "largest_move_of_a_slab_atom_Å": 0.22, "wavenumbers_cm-1": "26 55 84 111 160 186 223 267 314 426 449 478 656 791 837 1031 1055 1071 1112 1156 1221 1248 1353 1393 1415 1429 1436 1450 1469 2890 2894 2909 2957 2963 2994 3041", "poses_and_their_eV_above_it_on_the_structures_mesh": [["C to 1 Al and 2 Ni; C to 1 Al and 1 Ni", 0.0], ["C to 1 Al and 1 Ni; C to 1 Al and 2 Ni; N to 1 Al", 0.01], ["C to 2 Al and 1 Ni (×2)", 0.06], ["C to 1 Al and 2 Ni (×2); N to 1 Al", 0.19]], "structure_Å": "C1 0.00 0.00 1.25; H2 -0.58 0.39 2.11; C3 1.27 -0.56 1.57; N4 1.72 -0.57 2.86; C5 3.04 -1.09 3.20; H6 3.43 -1.70 2.38; H7 2.97 -1.72 4.10; H8 3.75 -0.27 3.40; C9 1.02 0.16 3.91; H10 1.59 0.06 4.84; H11 0.01 -0.25 4.07; H12 0.94 1.23 3.66; Al(s) -1.25 0.94 -0.08; Ni(s) -0.52 -1.53 -0.03; Ni(s) 1.32 1.07 -0.01; Al(s) 2.18 -1.48 0.02"}, "run_times": ["a search for a fragment's poses with the learned potential PET-MAD (76 atoms): 586 s on 16 vCPUs (AMD EPYC).", "relaxations with a learned potential, and not DFT (76 atoms): 27 s on one shared H100.", "rev-vdW-DF2 relaxation of a slab, 6 runs (64 to 76 atoms): 23 to 977 s each on 16 vCPUs (AMD EPYC, Intel Xeon).", "rev-vdW-DF2 single point on a slab, with a search for lower electronic states, 4 runs (64 to 76 atoms): 12 to 166 s each on 16 vCPUs (AMD EPYC).", "r²SCAN+rVV10 single point on a slab, with a search for lower electronic states, 2 runs (64 to 76 atoms): 68 to 126 s each on 16 vCPUs (AMD EPYC, Intel Xeon).", "optB88-vdW single point on a slab, with a search for lower electronic states, 2 runs (64 to 76 atoms): 25 to 29 s each on 16 vCPUs (AMD EPYC).", "RPBE single point on a slab, with a search for lower electronic states, 2 runs (64 to 76 atoms): 17 to 26 s each on 16 vCPUs (AMD EPYC).", "rev-vdW-DF2 force constants of an adsorbate by finite differences in the DFT code, 2 runs (76 atoms): 417 to 840 s each on 16 vCPUs (AMD EPYC, Intel Xeon)."]}